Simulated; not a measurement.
{"formula": "Ca2RuN3", "space_group": "Cmce", "property": "magnetic ground state among collinear orders", "method": {"name": "r²SCAN", "program": "dft", "known_error": "On metals with no moment on V to Ni or in an f shell in our tests, it told rightly whether a magnet has a net moment or is an antiferromagnet in 4 of 7, gave moments to 7 of 18 that have no magnetic order, and made weak magnets' moments several times too large. Its competing phases and elements may have used any of our builds. Put on one zero, their energies agreed within 0.13 meV per atom in nine of ten, but about one magnetic run in fifty ended in another state."}, "notes": ["The moments are spins alone, and a site's is that within a sphere whose radius is about 0.4 of its atom's shortest bond.", "A label such as N2 counts that element's sites, in the structure's order."], "caution": "Some of these results are doubtful; see the notes after them.", "values": {"magnetic_order": "antiferromagnetic", "kind_of_order_is_decided_in_this_method": false, "net_moment_μB_per_formula_unit": 0.0, "site_moments_μB": {"Ru": [0.28, -0.28], "N2": [0.11, -0.11], "N3": [0.04, -0.04]}, "list_of_orders": [{"order": "the ground state's order (spins opposed in none of the Ru–Ru pairs at 3.54 Å, all at 4.60 Å and all at 5.80 Å)", "energy_meV_per_magnetic_atom": -2.5}, {"order": "parallel spins", "energy_meV_per_magnetic_atom": 0}, {"order": "spins opposed in none of the Ru–Ru pairs at 3.54 Å, none at 4.60 Å and all at 5.80 Å", "energy_meV_per_magnetic_atom": 6.4}, {"order": "spins opposed in none of the Ru–Ru pairs at 3.54 Å, all at 4.60 Å and none at 5.80 Å", "energy_meV_per_magnetic_atom": 7.5}, {"order": "spins opposed in all of the Ru–Ru pairs at 3.54 Å, none at 4.60 Å and all at 5.80 Å (0.2 μB on Ru)", "energy_meV_per_magnetic_atom": 13.9}]}, "structure": {"cell": {"a": 5.521, "b": 10.727, "c": 11.76}, "sites": [["Ca", "8f", 0, 0.0456, 0.1441], ["Ca", "8f", 0, 0.1365, 0.5762], ["Ru", "8f", 0, 0.2467, 0.3432], ["N", "8e", 0.25, 0.3006, 0.25], ["N", "8f", 0, 0.0723, 0.362], ["N", "8f", 0, 0.1544, 0.9726]], "relaxed_in": "r²SCAN", "starting_structure": "a calculated one from the Materials Project"}, "ground_state": {"method": "r²SCAN", "program": "dft", "energy_above_hull_meV_per_atom": 109}, "notes_on_the_results": {"notes": ["By their coarse meshes of k-points, the list's energies can be several meV off.", "The magnetic order is undecided, since the lowest states are too close to rank with confidence. One of them has a net moment of 0.9 μB per formula unit, and the values are for another. Spins are parallel out to 3.53 Å, and opposed in all of the Ru–Ru pairs at 4.61 Å and in none at 5.52 Å. The spins form (011) layers 1.5 to 2.5 Å apart, two up and two down. The pairs that N bridges at over 140° are Ru–N–Ru at 3.53 Å (144°), all parallel. DFT often gives a metal weak moments that the real one lacks, so this one's may not be real.", "This is the lowest state found from 12 collinear starts. The list's distances and energies, per Ru, are from rougher runs with fewer k-points, on the structure relaxed from parallel spins. With the two compared states relaxed and with the full k-points, this state lies 3.3 meV per Ru below parallel spins. The list leaves out further states, from +8.1 up."]}}